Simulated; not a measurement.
{"formula": "InAlAs2", "space_group": "R3m", "property": "barrier to an ion's migration", "of": {"ion": "Al", "charge": 3, "mechanism": "interstitial", "path": "the easiest"}, "method": {"name": "r²SCAN+rVV10 in a supercell, on paths from nudged elastic bands in the learned potential PET-MAD", "program": "The DFT code, with UPET 0.3.1 and ASE 3.30 for the paths", "known_error": "For insulators' own interstitials we have compared only four barriers with measurements, and plain r²SCAN was 0.2 to 0.4 eV too low for F in three fluorites, and 0.06 for Ag in AgBr; the highest of those barriers is about 1.0 eV."}, "notes": ["The barrier is the least energy, above the lowest form of one isolated interstitial, at which the hops that were found join into an endless path. The energy to make the interstitial, its binding to other defects, and zero-point motion are left out.", "The supercell has 64 atoms and repeats every 11.7 Å, with the crystal's lattice held. The interstitial is made by adding Al³⁺, against a uniform background charge, so no polaron goes with it. A real interstitial may take a lower charge than that.", "The potential's own figures and the hops' lengths come from structures that the learned potential PET-MAD relaxed and DFT didn't. The potential was trained on r²SCAN, and has no notion of charge.", "The search follows a limited number of forms and hops, and can miss a lower path.", "Fixed settings of the search for hops, unless a run says otherwise: BFGS relaxes the defect's forms to 0.015 eV/Å or for 150 steps, whichever comes first. Each hop is first relaxed halfway along, in up to 5 of the roomiest ways past the atoms in between. Only hops that may bear on a barrier, and a few more, get a band, by one of those ways. Another way gets one only if its middle lies below that band's top, so a lower way can be missed. A band starts with 5 to 9 images between its ends, and has springs of 1 eV/Å² and the improved tangent. FIRE moves it to 0.3 eV/Å or for 25 steps, and then, with its top image climbing and looser limits for the others, to 0.04 eV/Å or for 80 steps. A band that passes a resting place is split there. A top image that hasn't settled is then moved on its own, by BFGS. A hop is given up if its ends relax to other places, if over 0.12 eV/Å is left on its top image, or if an atom jumps over 2.2 Å between images. In a larger cell BFGS relaxes each form and saddle to 0.01 eV/Å or for 110 steps, with a saddle kept from moving along its unstable mode, or along its band if none is found. It counts as lost there if its fastest atom's distance to one of its 4 nearest neighbours changes by over 0.3 Å. Any band still running 120 minutes into the search is stopped, and so is any relaxation at 180 minutes.", "Fixed settings of the denser bands in PET-MAD: up to 12 hops that still have no saddle, and may decide the easiest path or the barrier that was asked for, get such bands from two starts, and keep the lower. Those have 7 to 35 images between their ends, whatever number the run has set, and springs of 5 eV/Å². FIRE moves them whole for up to 250 steps, and only then do their top images climb, by BFGS. They are given up 220 minutes into the search, and in this potential the search's other two limits on time are 180 minutes longer than usual.", "Fixed settings of DFT's correction of a hop: it takes up to 10 quasi-Newton steps, which start from the potential's force constants and move no atom over 0.2 Å. They end once the next is predicted to change the energy by under 0.02 eV, or 0.06 after the last that is allowed, and that change is added. A saddle whose first forces reach 0.15 eV/Å (rms) is also tested by a step off it, if any step is left."], "caution": "Some of these results are doubtful; see the notes after them.", "values": {"barrier_eV": 1.28, "path_crosses_the_crystal": "in the ab plane", "hops_calculated_in_DFT": [{"between": "form A and form B", "length_Å": 2.47, "saddle_above_the_lowest_form_eV": 1.28}, {"between": "form C and form D", "length_Å": 2.73, "saddle_above_the_lowest_form_eV": 1.57}], "neighbours_of_the_moving_ion": {"at_the_limiting_saddle": "3 As at 2.46 to 2.50 Å, 2 Al at 2.71 Å and 1 In at 2.77 Å", "nearest_other_atom_there": "Al at 3.35 Å", "nearest_As_there_had_they_not_moved": "2.48 Å"}, "by_the_learned_potential_alone": {"barrier_without_size_correction_eV": 1.06, "energies_along_the_limiting_hop_without_size_correction_eV": [0.0, 0.2, 0.75, 1.06, 0.93, 0.65, 0.53], "limiting_hop_bows_by_Å": 0.0}}, "structure": {"cell": {"a": 4.149, "c": 20.368}, "sites": [["In", "3a", 0, 0, 0], ["Al", "3a", 0, 0, 0.4989], ["As", "3a", 0, 0, 0.1293], ["As", "3a", 0, 0, 0.6186]], "relaxed_in": "r²SCAN+rVV10", "starting_structure": "a guess, made by putting other elements into another crystal's structure, and relaxing or resizing it with learned potentials"}, "ground_state": {"method": "r²SCAN+rVV10", "program": "dft", "energy_above_hull_meV_per_atom": 25, "magnetic_order": "none"}, "notes_on_the_results": {"notes": ["As the potential relaxes it in this supercell, without DFT, the interstitial can rest in several forms. Form A is at (0.67, 0.33, 0.58), with 4 As at 2.49 Å, 3 Al at 3.04 Å and 3 In at 3.11 Å. Form B, which is 0.53 eV higher, is at (0.33, 0.67, 0.55), with 3 Al at 2.71 Å, 6 As at 2.72 to 3.02 Å and 1 In at 2.76 Å. Form C, which is 0.58 eV higher, is at (0.33, 0.67, 0.41), with 4 As at 2.57 Å, 3 Al at 3.04 Å and 3 In at 3.09 Å. Form D, which is 0.71 eV higher, is at (0.00, 0.00, 0.35), with 3 As at 2.65 Å, 1 Al at 2.69 Å and 3 In at 2.77 Å.", "The barrier isn't corrected for the strain between the defect and its periodic copies, which is often worth 0.1 eV. The potential's correction, from a cell of 256 atoms (20.3 Å), wasn't applied, since its energies shift there against each other by up to 0.18 eV, which is more than strain would explain, so the cell's size may matter more than usual. The potential's own barrier is about the same in both cells, at 1.06 and 1.10 eV.", "On the potential's interstitial and saddle, r²SCAN+rVV10 found forces of 0.16 eV/Å (rms). Relaxing them in r²SCAN+rVV10 moved atoms by up to 0.40 Å. That took 1 step for the interstitial and 2 steps for the saddle.", "Of 8 candidate hops, the potential has a finished band for 7. The search dropped 1 of the 8 beforehand, for lying over about 5 eV halfway or for sliding to another resting place. With no correction for the cell's size, it has the limiting hop's top at 1.06 eV. The lowest hops that this calculation left to the potential are one from form A to form D, of 2.05 Å along c, with its top at 1.04 eV; one from form B to form C, of 2.75 Å along c, at 1.42 eV; one from form B to form B, in which 2 atoms move together, by 2.61 and 2.60 Å, at 1.56 eV.", "No barrier is given for all three directions, since DFT didn't settle the saddle in 10 steps from the learned potential's structure.", "In the supercell the potential has 1.06 eV for the saddle that limits its own easiest path, and on the same structures, with no atom moved, a second potential, PET-OMat, has 0.97 eV.", "The remaining notes are on the crystal's structure and ground state.", "The crystal lies 25 meV per atom above another structure of this formula, one from Alexandria in space group I-42d.", "At its size, the gap in r²SCAN+rVV10 is typically 20 to 40% too narrow, by our tests, and can be under half the real one."]}, "run_times": {"this_property": ["The learned potential PET-MAD, relaxations and nudged elastic bands for an interstitial's hops, then single points of the smaller cell in PET-OMat (65 atoms, at least 7 paths, minima and saddles relaxed again with 257 atoms): 18 min on 16 vCPUs (AMD EPYC).", "The learned potential PET-MAD, finite-difference Hessian to precondition DFT's steps, 3 runs (65 atoms): 35 to 41 s each on 4 vCPUs (Intel Xeon), summing to 1.9 min.", "r²SCAN+rVV10 single point, 11 runs (65 atoms, 1 k-point, charged cell): 32 to 52 s each on 4 vCPUs (AMD EPYC), summing to 7.0 min.", "Together these used 5.4 vCPU-hours."]}}